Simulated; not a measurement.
{"formula": "MnIrSn", "space_group": "F-43m", "property": "relaxed structure and ground state", "method": {"name": "rev-vdW-DF2", "program": "VASP 6.6.1", "in_general": "The crystal is relaxed with density functional theory in VASP, a plane-wave PAW code, using rev-vdW-DF2, a nonlocal van der Waals functional, with spin. DFT starts from a learned potential's guess (PET-MAD or PET-OMat) where that lies near the starting structure, and from the starting structure too where the guess goes far. A few collinear magnetic orders are tried wherever a moment survives, and the relaxation keeps the starting symmetry unless such an order lowers it. All this is at 0 K, for perfectly ordered crystals, without zero-point energy, spin–orbit coupling or a Hubbard U. VASP gives the energies, forces and stresses, and our own optimiser moves the atoms and the cell, with the stress corrected for the finite cutoff.", "caveats": ["This functional's exchange is a GGA's, which makes a magnetic insulator's gap far too narrow, or closes it. In our test rev-vdW-DF2 gave NiCl₂ 1.0 eV, where HSE06 gave 4.2."]}, "notes": ["This functional's exchange is a GGA's, which makes a magnetic insulator's gap far too narrow, or closes it. In our test rev-vdW-DF2 gave NiCl₂ 1.0 eV, where HSE06 gave 4.2."], "caution": "Some of these results are doubtful; see the notes after them.", "structure": {"cell": {"a": 6.109}, "sites": [["Mn", "4a", 0, 0, 0], ["Ir", "4c", 0.25, 0.25, 0.25], ["Sn", "4b", 0.5, 0.5, 0.5]], "relaxed_in": "rev-vdW-DF2", "starting_structure": "a calculated one from the Open Quantum Materials Database", "before_relaxation": {"space_group": "F-43m", "cell": {"a": 6.149}, "sites": [["Mn", "4a", 0, 0, 0], ["Ir", "4c", 0.25, 0.25, 0.25], ["Sn", "4b", 0.5, 0.5, 0.5]]}}, "values": {"volume_Å3_per_atom": 19.0, "density_g_per_cm3": 10.66, "formation_energy_eV_per_atom": -0.076, "band_gap_eV": 0.0, "magnetic_order": "antiferromagnetic", "net_spin_moment_μB_per_formula_unit": 0.0, "largest_atomic_spin_moment_μB": 3.45}, "notes_on_the_results": {"notes": ["Relaxed MnIrSn: space group F-43m, 3 atoms in the primitive cell, 19.00 Å³ per atom, 10.66 g/cm³", "Neighbours: Mn has 4 Ir at 2.65 Å and 6 Sn at 3.05 Å. Ir has 4 Mn at 2.65 Å and 4 Sn at 2.65 Å. Sn has 4 Ir at 2.65 Å and 6 Mn at 3.05 Å.", "Formation energy: −0.076 eV per atom, from antiferromagnetic γ-Mn (space group I4/mmm, not its usual form), fcc Ir (space group Fm-3m) and grey Sn (space group Fd-3m).", "Magnetism: antiferromagnetic, with no net moment. Spins are opposed in half of the Mn–Mn pairs at 4.32 Å and in all at 6.11 Å. The spins form alternating (111) layers, 3.5 Å apart. The moments within atomic spheres, whose radii are about 0.4 of each atom's shortest bond and so grow with it, are Mn ±3.45, Ir ±0.04 μB.", "This is the lowest state found from six collinear starts. On the structure relaxed from parallel spins, rougher runs with fewer k-points give the states these energies in meV per Mn, by the share of Mn–Mn pairs that are opposed: 2/3 at 4.33 Å and none at 6.12 Å, −157; 2/3 at 4.33 Å and 1/3 at 6.12 Å, −154; this order (half at 4.33 Å and all at 6.12 Å), −153; 7/12 at 4.33 Å and half at 6.12 Å, −136; parallel, 0. With each relaxed and with the full k-points, this state lies 163 meV per Mn below parallel spins. The order that is lowest in the list ends 6.3 meV per Mn above this one. The list leaves out further states, from −101 up.", "This order shifts atoms by up to 0.04 Å, which is averaged out in the structure above.", "Band gap (rev-vdW-DF2): none, so it is a metal. The density of states at the Fermi level, averaged over about 0.1 eV, is 0.58 per eV per atom."]}, "run_times": {"this_calculation": ["The learned potential PET-OMat, first guess at the structure, which DFT may not use (3 atoms): 10 s on 4 vCPUs (AMD EPYC).", "VASP, rev-vdW-DF2 single point, 12 runs (spin-polarised): from 21 s (3 atoms, 5×5×5 k-mesh, light settings) to 5.6 min (12 atoms, 128 k-points, light settings) on 16 vCPUs, summing to 29 min.", "The learned potential PET-OMat, finite-difference Hessian to precondition DFT's relaxation, 4 runs: from 10 s (3 atoms) to 12 s (6 atoms) on 4 vCPUs (AMD EPYC), summing to 43 s.", "VASP, rev-vdW-DF2 relaxation, 4 runs (spin-polarised): from 94 s (3 atoms, 7×7×7 k-mesh, 3 steps) to 5.6 min (6 atoms, 196 k-points, 5 steps) on 16 vCPUs, summing to 17 min.", "VASP, rev-vdW-DF2 single point with band energies (6 atoms, 500 k-points, bands at 98 k-points, spin-polarised): 5.7 min on 16 vCPUs (Intel Xeon).", "Together these used 14 vCPU-hours."]}}